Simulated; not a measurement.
{"formula": "Sr2Pt3GaSn4", "space_group": "P-4m2", "property": "Bader charges", "method": {"name": "r²SCAN, with Bader's analysis of the density", "program": "our DFT code", "known_error": "In our tests on over 100 crystals, our DFT code's and VASP's mean charges of an element differed by 0.01 e in the median, and by about 0.3 e at most, in perchlorates, where our DFT code's match a calculation with all the electrons."}, "notes": ["Sites are numbered by element in the order of the structure's list, and are given only where an element's atoms differ by 0.05 e or more.", "A Bader charge is not an oxidation state: in a salt it's usually smaller, and in an alloy it also counts how the atoms share the space.", "Our own script averages the atoms' charges, and gives any maximum of the density on a bond between two like atoms of a non-metal or metalloid to those atoms.", "Electrons between the atoms, as in an electride, count as an atom's unless the density has a maximum there.", "The values leave out spin–orbit coupling."], "structure": {"cell": {"a": 4.63, "c": 10.952}, "sites": [["Sr", "2g", 0, 0.5, 0.2464], ["Pt", "1a", 0, 0, 0], ["Pt", "2g", 0, 0.5, 0.6245], ["Ga", "1b", 0.5, 0.5, 0], ["Sn", "1c", 0.5, 0.5, 0.5], ["Sn", "1d", 0, 0, 0.5], ["Sn", "2g", 0, 0.5, 0.8655]], "relaxed_in": "r²SCAN", "starting_structure": "a calculated one from the Alexandria database"}, "values": {"mean_charges_e": {"Sr": 1.43, "Pt": -1.38, "Ga": -0.09, "Sn": 0.34}, "charges_of_unlike_sites_e": {"Pt1": -1.22, "Pt2": -1.46, "Sn1": 0.54, "Sn2": 0.52, "Sn3": 0.15}, "mean_basin_volumes_Å3": {"Sr": 19.5, "Pt": 28.2, "Ga": 20.4, "Sn": 22.7}}, "ground_state": {"method": "r²SCAN", "program": "our DFT code", "energy_above_hull_meV_per_atom": 39, "magnetic_order": "none"}, "run_times": {"this_property": ["Our DFT code, r²SCAN single point with Bader charges (10 atoms, 384 k-points): 36 s on 4 vCPUs (AMD EPYC)."]}}